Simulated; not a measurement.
{"property": "migration barrier of a dopant or an impurity", "host": "WSe2", "host_structure": "bulk 2H", "guest": "Al", "defect": "interstitial Al", "charge": 1, "unpaired_electrons": 0, "choice_of_charge": "A rough first look in r²SCAN tried the charges +3 and +1. This one was taken as the lowest of those over part of the gap. It needn't be the stable one at a given Fermi level.", "definition": "The highest point of the lowest path that was found on which the guest can travel without end in at least one direction, counted from the defect's lowest form (a form is a relaxed local minimum), at a fixed charge and spin. As for diffusion in equilibrium, the path needn't pass through that form, though a guest that starts there has to get out of it first. The guest may take a host atom's site while that atom stays beside it (within 3.3 Å for the lowest form, unless the path has a lower one, and about 4.7 Å on the way, or 0.3 Å more in the larger cell). It leaves out the energy to form the defect, and any trapping at others.", "method": "Plane-wave PAW DFT in our DFT code, on the host's measured lattice (Schutte et al., 1987, doi:10.1016/0022-4596(87)90057-0), with the supercell fixed and all atoms free, but for one far atom in each layer, whose two coordinates along the layer were fixed to keep the layers in register. Forms were relaxed from many starts and joined by climbing-image elastic bands, in r²SCAN at 420 eV, in 72 sites with one mean-value k-point. The search then went on from its low forms and hops in 192 sites with one mean-value k-point. In all it took 73 relaxations and 31 bands in r²SCAN. r²SCAN's barrier is from single points on the deciding structures, at 520 eV with 2×2×2 k-points. HSE06's adds to each of those the change from r²SCAN to HSE06 in the 72-site cell, where both relaxed the forms and the bands. HSE06 had no search of its own. The barrier has no spin polarisation. Single points at 420 eV, with the searches' k-points, then tested the lowest form and the highest saddle against r²SCAN's triplet and, if that lay under 2.5 eV above, against a start with opposite spins. Warnings about magnetism can come from those. A charged cell has a uniform background, and no correction, which would nearly cancel in a barrier. There is no zero-point, thermal, spin–orbit or added dispersion term.", "known_errors": "Against measured barriers of interstitials, r²SCAN missed 13 in covalent semiconductors, mostly silicon, by 0.11 eV on average (at worst 0.75 too low); 5 of H, Li and He in TiO₂, SnO₂ and In₂O₃ by 0.42 eV on average (at worst 1.15 too low); and 10 loosely measured ones, most in nitrides, by 0.43 eV on average (at worst 1.15 too low). HSE06 did about as well. None was of a halogen or in HfO₂, ZrO₂ or Al₂O₃, and a measured barrier can include trapping or be along a harder direction. The search can miss a lower form or path. A second one, with other random starts and twice the effort, moved 3 of 97 barriers by over 0.1 eV. VASP, on the same structures, came within 0.02 eV of 18 r²SCAN barriers of closed-shell defects in hosts with a gap, on average, and 0.11 at worst.", "migration_barrier_eV": {"r2SCAN": 1.3, "HSE06": 1.3}, "r2SCAN_barrier_is_for_travel": "within the (0 0 1) plane", "directions": {"about": "These are r²SCAN's as relaxed, and those by extent count from form A. Directions and planes are in the conventional cell, and stand for their equivalents, which together may span more dimensions than one path does. All but the lowest had a lighter search, and so are upper bounds.", "r2SCAN_barriers_by_extent_of_travel_eV": {"within the (0 0 1) plane": 1.29, "in all three dimensions": 3.47}}, "path": {"about": "Structures and energies here are r²SCAN's as relaxed, before the final single points, and energies count from form A. A letter stands for all of a form's copies by symmetry, and a hop may be taken either way. Up to five of the lowest forms are listed, with those on the path. Other atoms than those named may lie well off their sites.", "forms": {"A": {"r2SCAN_energy_eV": 0.0, "is": "Al between the sites. Nearest to the guest are 6 Se at 2.53 Å."}, "B": {"r2SCAN_energy_eV": 1.27, "is": "Al between the sites. Nearest to the guest are 4 Se at 2.36 to 2.37 Å and 1 W at 2.94 Å."}, "C": {"r2SCAN_energy_eV": 1.41, "is": "Al between the sites. Nearest to the guest are 4 Se at 2.24 to 2.48 Å and 1 W at 2.58 Å."}, "D": {"r2SCAN_energy_eV": 3.39, "is": "Al between the sites. Nearest to the guest are 3 W at 2.33 to 2.35 Å and 6 Se at 2.49 to 2.56 Å."}}, "hops": [{"hop": 1, "between": ["A", "B"], "largest_moves": "Al by 1.9 Å", "r2SCAN_energies_along_it_eV": [0.0, 0.19, 0.92, 1.29, 1.28], "is_the_highest": true}], "a_sequence_of_hops_that_repeats": [1, 1], "at_the_highest_saddle": "Nearest to the guest are 3 Se at 2.34 to 2.35 Å and 1 Se at 2.59 Å."}, "r2SCAN_as_relaxed_by_sites_in_the_supercell_eV": {"72": 1.38, "192": 1.29, "72, for the larger cell's form and saddle": 1.38}, "structures": {"about": "The cells are the host's measured ones. The atoms are those within 4.5 Å of the guest, in Å from it, as r²SCAN relaxed them. The saddle needn't lie beside the lowest form.", "space_group": "P6_3/mmc (194)", "conventional_cell_ang": [[3.282, 0.0, 0.0], [-1.641, 2.842, 0.0], [0.0, 0.0, 12.96]], "supercell_ang": [[13.128, 0.0, 0.0], [-6.564, 11.369, 0.0], [0.0, 0.0, 25.92]], "lowest_form": ["Al 0.00 0.00 0.00", "Se 0.00 1.93 1.64", "Se 0.00 -1.93 -1.64", "Se 1.67 -0.97 1.64", "Se 1.67 0.97 -1.64", "Se -1.67 0.97 -1.64", "Se -1.67 -0.97 1.64", "W 1.65 0.95 3.29", "W -1.65 0.95 3.29", "W -1.65 -0.95 -3.30", "W 0.00 -1.91 3.29", "W 1.65 -0.95 -3.30", "W 0.00 1.91 -3.30", "Se 3.29 1.90 1.62", "Se -3.29 -1.90 -1.62", "Se -3.29 1.90 1.62", "Se 3.29 -1.90 -1.62", "Se 0.00 3.80 -1.62", "Se 0.00 -3.80 1.62"], "highest_saddle": ["Al 0.00 0.00 0.00", "Se -0.52 -0.30 2.27", "Se 1.41 -1.24 -1.41", "Se -0.37 1.84 -1.41", "Se -1.96 -1.13 -1.27", "W -0.32 -0.18 -3.04", "Se 1.18 2.56 1.97", "Se 2.81 -0.26 1.97", "Se 2.92 1.69 -1.33", "Se -2.07 2.58 1.98", "Se 1.20 -3.08 1.98", "W 1.24 -1.23 3.71", "W -0.45 1.68 3.71", "Se -2.09 -3.09 2.00", "Se -3.72 -0.26 2.00", "Se -0.34 -4.02 -1.31", "Se -3.65 1.72 -1.31", "W 1.32 2.66 -3.04", "W 2.96 -0.19 -3.04"]}, "warnings_in_any_run_including_those_set_aside": {"cutoff_below_recommended": "The cutoff of 420 eV is below the recommended 500 eV.", "changed_orbitals": "An atom's p, d or f electrons moved to other orbitals or atoms between two SCF runs.", "neb_end_point": "The first end point has a residual force of 0.0711 eV/Å, so the barrier from this end point is underestimated.", "neb_electronic_states": "The barrier may be based on energies from two different electronic states.", "gap_may_close": "The band gap may be spurious or overestimated because this calculation uses exact exchange with too few k-points.", "lost_moment": "An atom or the cell lost its initial magnetic moment."}, "run_times": ["a first look at one charge, with several r²SCAN relaxations side by side, in our DFT code (73 atoms): 360 s on 16 vCPUs (AMD EPYC).", "a stretch of the search, which is many r²SCAN relaxations and elastic bands, in our DFT code, 2 runs (73 atoms): 2,122 to 6,250 s each on 16 vCPUs (AMD EPYC).", "r²SCAN single point, in our DFT code, 2 runs (73 atoms): 35 to 41 s each on 16 vCPUs (AMD EPYC).", "a stretch of the search, which is many r²SCAN relaxations and elastic bands, in our DFT code (193 atoms): 3,597 s on 32 vCPUs (AMD EPYC).", "r²SCAN single point, at the higher cutoff and on the finer mesh, in our DFT code, 2 runs (193 atoms): 533 to 605 s each on 16 vCPUs (AMD EPYC).", "relaxations in r²SCAN and then in HSE06, in our DFT code (73 atoms): 145 s on 16 vCPUs (AMD EPYC).", "elastic bands in r²SCAN and then in HSE06, with their ends' relaxations, in our DFT code (73 atoms): 759 s on 16 vCPUs (AMD EPYC).", "HSE06 single point, in our DFT code (73 atoms): 119 s on 16 vCPUs (AMD EPYC).", "r²SCAN single points that test a closed shell against spin-polarised states, in our DFT code (193 atoms): 728 s on 32 vCPUs (AMD EPYC).", "r²SCAN and HSE06 single points that test a closed shell against spin-polarised states, in our DFT code, 2 runs (73 atoms): 816 to 996 s each on 16 vCPUs (AMD EPYC)."]}